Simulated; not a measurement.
{"material": "amorphous SiO₂/largely crystalline HfO₂ with an oxide layer of 75% C and 25% Ag", "family": "dipole layers between amorphous silica and largely crystalline hafnia", "design": {"dopant": "C", "codopant": "Ag", "share": 25}, "added_cations_1e14_per_cm2": {"Ag": 1.81, "C": 5.44}, "method": "Learned potentials made this structure. NEP89 quenched the two films, and PET-MAD relaxed them, and then, with every mass set to 25 u, melted the middle of the stack at 5000 K, held it at 3200 K for 4.5 ps, cooled it to 1400 K in 9 ps and then to 100 K, and relaxed it. r²SCAN at 500 eV (PAW, Γ point, dipole correction) then relaxed it for up to 12 steps, towards 0.12 eV/Å. Atoms tagged 0 stayed where the potentials put them, and those tagged 2 moved as one body. The undoped stacks' and crystalline oxides' values were calculated beforehand in the DFT code, with the same PAW files. A threshold shift is the vacuum step of a blank, which is the same stack with a layer of HfO₂, less this stack's. In trials with C alone, no chain of bonds joined the silica to the hafnia in 12 of 16 cells. The shift of such a cell is that of two separate faces with the oxide between them, and not of a bonded gate stack. About half of the carbon was free CO₂.", "check_against_measurements": "This method missed its check: for six elements, differences between mean shifts were 0.32 V off, where 0.25 was allowed and predicting no change gives 0.44. That supports a large change's direction, and not its size. The other quantities are unchecked. No measured shift was compared for Ag. No measured shift was compared for C.", "limits": "There is no silicon channel, gate metal or fixed charge, and the layer was put at the interface by hand. The potentials have no explicit long-range electrostatics. PET-MAD's energies favour large dipoles more than r²SCAN's do, so it probably exaggerates differences between layers. The slab's free faces can set its gap. The melt's height is fixed by an assumed volume for each oxide, which the added thickness mostly repeats.", "note": "This is one small glass. Its step scatters from glass to glass by 0.6 to 1.2 V, depending on the layer, so only the mean of many is a prediction. A state's shares are as the DFT code divides it among the atoms, and another division would give other shares.", "zero_of_the_shifts": "The blank only adds HfO₂ to HfO₂, which should shift nothing, yet its vacuum step lies 0.26 ± 0.05 V from that of the stack with no layer, for an unknown cause. So the zero of these shifts is unsure by about that much, and those from the blank were mostly more negative than the measured ones.", "threshold_shift_of_all_cells_V": {"mean": -0.97, "standard_error": 0.121, "cells": 117, "mean_from_the_stack_with_no_layer": -0.696}, "r2SCAN": {"vacuum_step_hafnia_less_silica_eV": -0.455, "slab_gap_eV": 3.488, "highest_filled_state_shares": {"O": 0.51, "Si": 0.0, "Hf": 0.03, "C": 0.01, "Ag": 0.45}, "lowest_empty_state_shares": {"O": 0.56, "Si": 0.22, "Hf": 0.03, "C": 0.02, "Ag": 0.16}, "threshold_shift_V": -0.914, "largest_force_left_eV_per_angstrom": 0.198, "dopants": {"Ag": {"effective_coordination_number": 2.81, "oxygen_bond_angstrom": 2.307, "share_of_its_oxygens_on_Si": 0.2, "share_of_its_oxygens_on_Hf": 0.8}, "C": {"effective_coordination_number": 2.44, "oxygen_bond_angstrom": 1.221, "share_of_its_oxygens_on_Si": 0.0, "share_of_its_oxygens_on_Hf": 0.53}}, "Si_O_Si_bridges": 48, "oxygens_on_one_Si": 0, "O_O_bonds": 0}, "structure_from_the_learned_potentials": {"cell_angstrom": [10.5, 10.5, 30.0], "elements": "O O Si O O O O Si Si O O Si O O O Si O O Si Si Si O O Si O O O Si O O Si Si O O O O O Si Si O O O Si Si O O Si O O Si O O O O O O O O O Si O Si Si O O O O Si Si O O Si Hf O O O Hf Hf O O O Hf O Hf O Hf Hf O O Hf Hf O O O O Hf O O O O Hf Hf O Hf Hf O O O O O O O O O Hf Hf Hf Hf O O O O O Hf O O Hf O O O O Hf O O O Hf Hf O O O Hf O O O O C Ag C O O O O O O O O C O C C C O Ag O O", "tags": "100010111010110001101101111100110011101101010001000101011110010100001000112212121111212222222122211212122112112211121222122111111112122211221221111111111111111111111", "positions_angstrom": [[9.928, 2.281, 10.936], [0.514, 7.755, 8.065], [7.578, 5.099, 6.104], [5.448, 2.96, 7.458], [10.457, 10.025, 10.752], [6.96, 9.418, 5.886], [9.821, 7.608, 12.069], [8.739, 3.196, 11.535], [2.606, 0.564, 9.461], [1.35, 4.02, 5.519], [1.291, 9.373, 12.84], [0.034, 3.964, 6.504], [1.273, 1.452, 9.464], [4.06, 9.182, 12.69], [3.249, 5.728, 5.749], [6.077, 6.374, 8.357], [7.47, 6.648, 5.53], [9.943, 6.154, 9.894], [10.33, 0.994, 10.034], [3.808, 7.034, 6.514], [6.002, 3.387, 10.655], [7.615, 3.494, 10.389], [5.039, 7.69, 5.685], [7.91, 0.428, 12.342], [1.226, 5.847, 11.843], [7.848, 0.259, 10.709], [5.796, 1.747, 10.589], [5.462, 6.075, 11.383], [6.71, 7.757, 7.79], [0.316, 5.029, 7.695], [6.437, 0.399, 9.869], [2.639, 9.349, 11.911], [4.504, 6.445, 7.888], [2.979, 3.756, 7.59], [8.041, 2.068, 12.606], [2.877, 0.164, 11.004], [9.312, 4.695, 12.022], [4.164, 3.02, 8.415], [10.136, 6.059, 11.506], [9.166, 10.077, 12.948], [4.05, 3.232, 5.267], [2.029, 6.041, 9.378], [5.555, 2.891, 5.851], [10.304, 9.197, 12.162], [9.461, 0.794, 8.698], [3.743, 1.508, 8.823], [9.966, 0.881, 7.168], [5.586, 9.609, 10.472], [0.534, 10.145, 6.855], [2.902, 4.169, 5.999], [2.411, 9.718, 8.595], [6.173, 6.283, 9.946], [6.595, 4.036, 5.339], [5.863, 4.546, 11.857], [0.008, 2.388, 6.891], [6.591, 10.035, 12.882], [5.93, 7.455, 12.181], [3.854, 6.019, 11.35], [2.385, 8.086, 10.934], [0.559, 6.25, 8.706], [9.084, 4.483, 5.938], [5.542, 9.06, 12.026], [1.488, 8.949, 7.509], [4.768, 3.85, 9.682], [8.576, 0.774, 6.358], [6.12, 1.372, 5.676], [6.996, 5.216, 7.639], [7.029, 0.372, 6.612], [2.4, 6.477, 10.889], [2.605, 8.134, 6.623], [6.599, 0.377, 8.237], [6.583, 7.89, 6.166], [1.33, 1.525, 18.529], [2.598, 0.172, 19.027], [6.498, 5.514, 24.725], [1.578, 0.266, 22.919], [3.368, 3.841, 20.458], [2.69, 9.013, 23.201], [5.431, 0.324, 18.95], [9.355, 3.764, 22.721], [5.693, 6.918, 18.681], [4.521, 6.942, 20.528], [5.459, 3.586, 15.691], [9.57, 9.212, 17.708], [4.055, 2.016, 24.69], [4.033, 0.022, 20.385], [0.103, 0.263, 24.306], [4.108, 0.267, 22.725], [9.304, 2.016, 24.681], [2.692, 2.016, 23.21], [7.939, 5.513, 23.198], [9.302, 5.519, 24.677], [6.499, 9.009, 24.726], [3.329, 1.927, 21.046], [1.246, 2.014, 24.733], [5.354, 0.26, 24.31], [4.106, 3.763, 22.726], [1.378, 3.54, 19.881], [8.352, 6.108, 14.872], [6.825, 3.762, 22.918], [4.182, 6.941, 17.141], [5.353, 7.261, 24.304], [3.198, 7.123, 18.954], [5.353, 3.762, 24.311], [7.941, 2.013, 23.203], [7.963, 5.647, 21.088], [2.853, 5.71, 21.103], [1.576, 3.764, 22.92], [5.288, 5.029, 20.292], [8.054, 9.01, 21.172], [9.353, 7.263, 22.714], [6.826, 0.262, 22.916], [7.822, 8.87, 16.854], [5.3, 8.802, 20.348], [8.984, 0.253, 20.578], [0.101, 3.764, 24.309], [9.064, 7.316, 20.627], [2.689, 5.516, 23.204], [1.245, 5.516, 24.727], [9.357, 0.268, 22.719], [8.759, 4.088, 19.144], [4.104, 7.261, 22.72], [6.498, 2.01, 24.73], [6.364, 9.04, 18.408], [10.33, 8.982, 19.881], [0.106, 0.386, 17.499], [1.508, 7.713, 19.91], [3.742, 3.446, 18.494], [0.248, 8.434, 15.929], [2.757, 8.868, 21.059], [8.2, 7.1, 18.859], [0.1, 7.263, 24.301], [8.141, 10.248, 18.864], [1.572, 7.264, 22.909], [4.056, 9.012, 24.676], [7.939, 9.013, 23.196], [7.116, 5.354, 19.205], [8.265, 2.055, 21.096], [6.823, 7.263, 22.908], [1.247, 9.011, 24.726], [9.871, 3.463, 20.552], [9.305, 9.014, 24.671], [4.054, 5.516, 24.681], [5.55, 5.777, 16.18], [5.036, 8.682, 16.922], [9.178, 1.92, 15.224], [6.086, 2.119, 17.993], [3.201, 4.754, 13.949], [8.31, 1.207, 15.521], [10.474, 1.52, 20.033], [0.274, 6.315, 20.439], [10.037, 2.634, 14.922], [0.78, 7.795, 17.914], [2.337, 7.644, 16.289], [2.056, 2.933, 17.149], [3.424, 5.846, 14.28], [9.392, 5.794, 15.287], [10.425, 5.477, 15.699], [2.917, 3.813, 17.518], [1.171, 7.938, 16.637], [5.82, 4.509, 16.393], [2.965, 3.684, 13.584], [6.872, 8.571, 14.927], [3.009, 4.954, 17.032], [6.547, 4.274, 17.504]]}, "structure_after_r2SCAN": {"cell_angstrom": [10.5, 10.5, 30.0], "elements": "O O Si O O O O Si Si O O Si O O O Si O O Si Si Si O O Si O O O Si O O Si Si O O O O O Si Si O O O Si Si O O Si O O Si O O O O O O O O O Si O Si Si O O O O Si Si O O Si Hf O O O Hf Hf O O O Hf O Hf O Hf Hf O O Hf Hf O O O O Hf O O O O Hf Hf O Hf Hf O O O O O O O O O Hf Hf Hf Hf O O O O O Hf O O Hf O O O O Hf O O O Hf Hf O O O Hf O O O O C Ag C O O O O O O O O C O C C C O Ag O O", "tags": "100010111010110001101101111100110011101101010001000101011110010100001000112212121111212222222122211212122112112211121222122111111112122211221221111111111111111111111", "positions_angstrom": [[9.928, 2.29, 10.923], [0.514, 7.755, 8.065], [7.578, 5.099, 6.104], [5.448, 2.96, 7.458], [10.466, 10.031, 10.74], [6.96, 9.418, 5.886], [9.84, 7.619, 12.052], [8.743, 3.206, 11.533], [2.607, 0.565, 9.463], [1.35, 4.02, 5.519], [1.309, 9.37, 12.81], [0.034, 3.964, 6.504], [1.275, 1.454, 9.46], [4.081, 9.2, 12.693], [3.249, 5.728, 5.749], [6.077, 6.374, 8.357], [7.47, 6.648, 5.53], [9.948, 6.15, 9.891], [10.332, 0.997, 10.032], [3.808, 7.034, 6.514], [6.01, 3.388, 10.653], [7.623, 3.491, 10.379], [5.039, 7.69, 5.685], [7.926, 0.443, 12.327], [1.229, 5.843, 11.826], [7.865, 0.273, 10.698], [5.806, 1.749, 10.588], [5.46, 6.064, 11.382], [6.71, 7.757, 7.79], [0.316, 5.029, 7.695], [6.446, 0.401, 9.872], [2.663, 9.345, 11.91], [4.504, 6.445, 7.888], [2.979, 3.756, 7.59], [8.056, 2.079, 12.609], [2.888, 0.159, 10.996], [9.312, 4.702, 12.012], [4.164, 3.02, 8.415], [10.141, 6.065, 11.506], [9.176, 10.092, 12.928], [4.05, 3.232, 5.267], [2.031, 6.051, 9.368], [5.555, 2.891, 5.851], [10.319, 9.205, 12.156], [9.461, 0.794, 8.698], [3.743, 1.508, 8.823], [9.966, 0.881, 7.168], [5.602, 9.611, 10.468], [0.534, 10.145, 6.855], [2.902, 4.169, 5.999], [2.411, 9.718, 8.595], [6.173, 6.252, 9.938], [6.595, 4.036, 5.339], [5.874, 4.535, 11.856], [0.008, 2.388, 6.891], [6.59, 10.078, 12.857], [5.914, 7.459, 12.14], [3.857, 5.972, 11.332], [2.436, 8.076, 10.932], [0.559, 6.25, 8.706], [9.084, 4.483, 5.938], [5.554, 9.06, 12.021], [1.488, 8.949, 7.509], [4.774, 3.841, 9.678], [8.576, 0.774, 6.358], [6.12, 1.372, 5.676], [6.996, 5.216, 7.639], [7.029, 0.372, 6.612], [2.413, 6.466, 10.886], [2.605, 8.134, 6.623], [6.599, 0.377, 8.237], [6.583, 7.89, 6.166], [1.464, 1.794, 18.694], [2.512, 0.097, 19.101], [6.632, 5.533, 24.674], [1.713, 0.285, 22.868], [3.475, 3.902, 20.463], [2.824, 9.032, 23.149], [5.445, 0.37, 18.91], [9.49, 3.784, 22.669], [5.618, 6.939, 18.598], [4.46, 7.054, 20.43], [5.406, 3.672, 15.671], [9.68, 9.732, 17.503], [4.19, 2.035, 24.638], [4.143, 0.078, 20.375], [0.238, 0.282, 24.255], [4.243, 0.286, 22.674], [9.439, 2.035, 24.629], [2.827, 2.035, 23.158], [8.074, 5.532, 23.146], [9.437, 5.538, 24.625], [6.634, 9.028, 24.674], [3.337, 1.943, 20.962], [1.381, 2.033, 24.682], [5.489, 0.279, 24.258], [4.241, 3.782, 22.674], [1.368, 3.637, 19.88], [7.87, 6.858, 14.49], [6.96, 3.78, 22.867], [4.193, 7.113, 17.057], [5.487, 7.28, 24.252], [3.192, 7.417, 18.829], [5.488, 3.781, 24.259], [8.076, 2.032, 23.151], [8.36, 5.566, 20.994], [2.96, 5.695, 21.068], [1.71, 3.783, 22.868], [5.36, 5.093, 20.263], [8.217, 9.049, 21.109], [9.488, 7.282, 22.662], [6.96, 0.281, 22.864], [7.983, 8.974, 16.813], [5.43, 8.842, 20.323], [8.975, 0.345, 20.488], [0.235, 3.783, 24.257], [9.255, 7.396, 20.546], [2.824, 5.535, 23.152], [1.38, 5.535, 24.676], [9.492, 0.287, 22.667], [8.692, 4.076, 18.99], [4.238, 7.28, 22.668], [6.633, 2.029, 24.678], [6.504, 9.057, 18.411], [10.24, 9.367, 19.547], [0.188, 0.936, 17.471], [1.632, 8.491, 19.531], [3.65, 3.36, 18.483], [0.483, 9.095, 15.608], [2.958, 8.904, 21.022], [8.039, 7.237, 18.965], [0.235, 7.282, 24.249], [8.092, 10.517, 18.746], [1.707, 7.283, 22.857], [4.19, 9.031, 24.624], [8.074, 9.032, 23.144], [7.128, 5.416, 19.174], [8.254, 2.147, 21.045], [6.958, 7.282, 22.856], [1.382, 9.03, 24.674], [9.764, 3.548, 20.492], [9.439, 9.033, 24.619], [4.189, 5.535, 24.629], [5.478, 5.877, 16.07], [5.178, 8.811, 16.892], [8.823, 2.445, 15.577], [6.137, 2.177, 17.904], [3.05, 4.492, 14.035], [8.139, 1.551, 15.89], [10.5, 1.619, 20.075], [0.611, 6.975, 20.195], [9.491, 3.329, 15.246], [0.864, 8.331, 17.582], [2.434, 7.984, 16.025], [1.936, 3.218, 17.121], [3.256, 5.626, 14.195], [8.796, 6.602, 15.151], [9.728, 6.326, 15.783], [2.885, 3.95, 17.543], [1.304, 8.462, 16.32], [5.76, 4.628, 16.344], [2.822, 3.373, 13.842], [6.672, 9.368, 15.105], [3.126, 5.125, 17.194], [6.494, 4.426, 17.448]]}, "run_times": ["melt and quench of 2 cells with the learned potential PET-MAD, 64 runs (165 atoms): 2,186 to 5,695 s each on 4 vCPUs (AMD EPYC, Intel Xeon).", "r²SCAN relaxation, 126 runs (165 atoms): 220 to 1,682 s each on 16 vCPUs (AMD EPYC, Intel Xeon).", "HSE06 single point, 4 runs (165 atoms): 579 to 944 s each on 16 vCPUs (AMD EPYC, Intel Xeon)."]}